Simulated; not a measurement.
{"formula": "InAs", "space_group": "F-43m", "property": "a dopant's or impurity's charge states, levels and formation energy", "of": {"defect": "Cr on In's site"}, "series": ["Guests on In's site in InAs (F-43m)", "Cr on In's site in different crystals"], "results": {"r²SCAN+rVV10": {"method": {"name": "r²SCAN+rVV10 supercell at one k-point, searched from several starting structures in PBEsol, corrected for its size, and set against HSE06's band edges, with the energies of the states that are stable or nearly so from a larger supercell of 128 atoms at four k-points", "program": "VASP 6.6.1 for the supercells and the alignment of the band edges, and our DFT code for the host's permittivities, gap in HSE06 and competing phases, with our own scripts for the search, the relaxations and the size correction", "known_error": "As it's run here, against 45 measured levels of 3d metals on a site (19 in Si or Ge), this method was 0.21 eV off on average, or 17% of the gap (101% at worst), and mostly too high, where guessing mid-gap is 24% off. Any that it didn't find in the gap (8) count as at its edge. That missed our pass mark, since it often mistook the change from one guest to another. As it's run here, 30 levels of 3d metals were 0.19 eV from measured ones on average, or 22% of their mean depth, and mostly too high. Any that it didn't find in the gap (1) count as at its edge. For impurities of all sorts it missed our pass mark in Ge, since it lacked over a fifth of the levels and it often mistook the change from one guest to another: 29 levels were 24% of the gap off on average, and mostly too high. The tests of the method as it's run here weren't blind: the calculation, and our rules for which values count, were refined after results on those cases had been seen, though nothing was fitted to them. With earlier builds and no larger supercell, a blind test passed our mark on 28 levels of Ti to Cu, nearly all in tetrahedral semiconductors, whose depths were 0.18 eV from measured ones on average (21% of the mean depth), though both in gaps of over 3.5 eV were 0.8 eV too high. Formation energies were checked only for 8 interstitial 3d metals in Si, and were 0.43 eV (16%) from measured ones on average, and mostly too low.", "formation_energies": "They are VASP's, all shifted by under 0.01 eV, which is our DFT code's difference from it on single points at a charge of +1, each with its own elements. That is because VASP's PAW files here are lighter."}, "values": {"host_band_gap_in_HSE06_eV": 0.43, "stable_charges": [1, 0], "transition_levels": [{"charges": "+1/0", "above_valence_band_eV": 0.24, "below_conduction_band_eV": 0.19}], "formation_energy_with_fermi_level_at_valence_band_top_eV": {"+1": 1.26, "0": 1.5, "-1": 2.19}, "formation_energy_with_fermi_level_in_mid_gap_eV": 1.47, "growth_for_these_energies": {"favours_the_defect": "most", "chemical_potentials_from_elements_at_0_K_eV": {"Cr": -0.78, "In": -0.67}, "in_equilibrium_with": ["solid CrAs (structure from our own calculations)"]}, "unpaired_electrons": {"+1": 2, "0": 3}, "capture_of_a_carrier": {"check_of_the_relaxation_energy": {"method": "r²SCAN+rVV10 in VASP, on its own structures, corrected for each cell's size", "in_the_first_supercell_at_one_k_point_eV": 0.12, "in_128_atoms_with_four_k_points_eV": 0.12}, "charge_before": 0, "captures": "hole", "zero_phonon_line_eV": 0.24, "relaxation_energy_eV": 0.12, "mean_phonon_energy_meV": null, "huang_rhys_factor": null, "classical_barrier_to_nonradiative_capture_eV": 0.03, "emission_peak_if_radiative_eV": null, "emission_width_at_300_K_eV": null}}, "bader_charges": {"method": "Bader's partition of r²SCAN+rVV10's density in our DFT code, on VASP's structures and spins, in units of e. They are usually much smaller than formal charges.", "by_the_cell's_charge": {"+1": {"guest": 1.04, "atom_that_it_replaces": 0.84, "nearest_neighbours": [{"element": "As", "count": 4, "mean_charge": -0.83, "in_the_perfect_crystal": -0.84}]}, "0": {"guest": 1.02, "atom_that_it_replaces": 0.84, "nearest_neighbours": [{"element": "As", "count": 4, "mean_charge": -0.88, "in_the_perfect_crystal": -0.84}]}}}, "second_code": {"method": "Our DFT code repeated the stable states in r²SCAN+rVV10 as single points on VASP's structures and spins, with its own PAW files and its own energies of the elements. It then searched each for a lower electronic state, with the spin free and the atoms held. The structures, the band edges, any change in a larger supercell and any hydrogen-like estimate are taken from the first calculation, so those aren't checked.", "levels_above_valence_band": {"(+1/0)": {"VASP_eV": 0.24, "dft_eV": 0.25, "difference_as_percent_of_the_gap": 2.1}}, "formation_energy_from_the_elements_in_mid_gap": {"VASP_eV": 1.36, "dft_eV": 1.36, "difference_as_percent": 0.3}, "search_by_charge": {"+1": "It found no state more than 0.05 eV lower.", "0": "It found no state more than 0.05 eV lower."}}}, "HSE06": {"method": {"name": "HSE06 supercell at one k-point, with the atoms relaxed from where r²SCAN+rVV10 left them after a search in PBEsol, and corrected for its size, with r²SCAN+rVV10's changes of energy in a larger supercell of 128 atoms at four k-points", "program": "Our DFT code, after the semilocal runs in VASP 6.6.1, with our own scripts for the search, the relaxations and the size correction", "known_error": "As it's run here, against 45 measured levels of 3d metals on a site (19 in Si or Ge), this method was 0.18 eV off on average, or 16% of the gap (101% at worst), where guessing mid-gap is 24% off. Any that it didn't find in the gap (7) count as at its edge. That missed our pass mark, since it often mistook the change from one guest to another. As it's run here, 30 levels of 3d metals were 0.18 eV from measured ones on average, or 21% of their mean depth. Any that it didn't find in the gap (5) count as at its edge. For impurities of all sorts it missed our pass mark in Ge, since it lacked over a fifth of the levels and it often mistook the change from one guest to another: 30 levels were 24% of the gap off on average, and mostly too high. The tests of the method as it's run here weren't blind: the calculation, and our rules for which values count, were refined after results on those cases had been seen, though nothing was fitted to them."}, "values": {"host_band_gap_eV": 0.43, "stable_charges": [1, 0], "transition_levels": [{"charges": "+1/0", "above_valence_band_eV": 0.03, "below_conduction_band_eV": 0.4}]}}, "DD-RSH-CAM": {"method": {"name": "DD-RSH-CAM supercell at one k-point, with the atoms relaxed from where r²SCAN+rVV10 left them after a search in PBEsol, and corrected for its size, with r²SCAN+rVV10's changes of energy in a larger supercell of 128 atoms at four k-points", "program": "Our DFT code, after the semilocal runs in VASP 6.6.1, with our own scripts for the search, the relaxations and the size correction", "known_error": "As it's run here, against 42 measured levels of 3d metals on a site (19 in Si or Ge), this method was 0.23 eV off on average, or 19% of the gap (89% at worst), where guessing mid-gap is 24% off. Any that it didn't find in the gap (7) count as at its edge. That missed our pass mark, since it often mistook the change from one guest to another. It gave no value for 3 more. As it's run here, 27 levels of 3d metals were 0.44 eV from measured ones on average, or 51% of their mean depth. We count that as a miss. Any that it didn't find in the gap (7) count as at its edge. It gave no value for 3 more, which may be the harder ones. For impurities of all sorts it missed our pass mark in Ge, since it lacked over a fifth of the levels and it often mistook the change from one guest to another: 30 levels were 23% of the gap off on average, and mostly too high. The tests of the method as it's run here weren't blind: the calculation, and our rules for which values count, were refined after results on those cases had been seen, though nothing was fitted to them."}, "values": {"host_band_gap_eV": 0.53, "stable_charges": [0, -1], "transition_levels": [{"charges": "0/-1", "above_valence_band_eV": 0.31, "below_conduction_band_eV": 0.22}], "capture_of_a_carrier": {"check_of_the_relaxation_energy": {"method": "r²SCAN+rVV10 in VASP, on its own structures, corrected for each cell's size", "in_the_first_supercell_at_one_k_point_eV": 0.11, "in_128_atoms_with_four_k_points_eV": 0.09, "note": "With those four the defect's level is a partly filled band, which can hide a real Jahn–Teller distortion, so that cell's value may itself be too low."}, "charge_before": -1, "captures": "hole", "zero_phonon_line_eV": 0.31, "relaxation_energy_eV": 0.12, "classical_barrier_to_nonradiative_capture_eV": 0.08, "emission_peak_if_radiative_eV": 0.19, "emission_width_at_300_K_eV": 0.19}}}}, "formation_energy_from_the_elements_in_mid_gap": {"about": "The guest comes from its element at 0 K, and any atom that it replaces returns to its own, so no compound limits their chemical potentials. The Fermi level is in the middle of HSE06's gap, and each method has its own lowest charge there. The elements have r²SCAN's structures and magnetic orders in each method, but for weak moments and moves worth under 0.05 eV, and any change that r²SCAN found in a larger supercell is added in each. Unless it's noted otherwise, the r²SCAN and rev-vdW-DF2 values are VASP's, shifted by our DFT code's difference from it on single points in r²SCAN. The HSE06 value comes from the same code and supercells as its levels, with no dispersion forces. The rev-vdW-DF2 value comes from single points in VASP on r²SCAN's structures and spins, at each charge within 0.5 eV of the lowest in r²SCAN. HSE06's and rev-vdW-DF2's formation energies haven't been checked against measurements. The charge in mid-gap is +1 in r²SCAN+rVV10, 0 in HSE06, +1 in rev-vdW-DF2. HSE06's value rests on elemental Cr, and a hybrid is poorly suited to a magnetic metal.", "r²SCAN+rVV10": {"program": "VASP, shifted towards our DFT code", "charge": 1, "energy_eV": 1.36}, "HSE06": {"program": "our DFT code", "charge": 0, "energy_eV": 1.25, "by_charge_with_fermi_level_at_valence_band_top_eV": {"+1": 1.23, "0": 1.25}}, "rev-vdW-DF2": {"program": "VASP, shifted towards our DFT code", "charge": 1, "energy_eV": 1.13}, "agreement": {"on_the_sign": "they agree", "spread_eV": 0.23}}, "explaining_quantities": {"about": "These are for the first supercell, and the charges that came out stable, except those whose energy is only an estimate. Each functional relaxes from the last one's structure, and stops once it's predicted to gain under 8 meV more (16 in r²SCAN, after its first step), so distances may be a few hundredths of an Å off its own minimum, or still the last one's. One k-point can split bonds that should be equal, by as much as 6% for a soft centre in a narrow gap, and so a splitting of that size doesn't show a real distortion. A guest's move off its site may be false too. Orbitals are Kohn–Sham ones at the supercell's one k-point, which misses the band edges, and count from that functional's own valence-band top with no correction for the cell's charge, so they aren't transition levels. The nearest atoms needn't all be bonded.", "host_band_edges_on_r²SCAN+rVV10's_structure_with_the_mean_potentials_aligned": {"r²SCAN+rVV10": {"valence_band_top_eV": 0.0, "conduction_band_bottom_eV": 0.13}, "HSE06": {"valence_band_top_eV": -0.16, "conduction_band_bottom_eV": 0.26}}, "host_static_permittivity_in_HSE06_principal_values": [14.7, 14.7, 14.7], "r²SCAN+rVV10": {"moments_and_shares": "within VASP's atomic spheres", "nearest_atoms_of_the_replaced_atom_Å": {"As": [2.63, 2.63, 2.64, 2.64]}, "by_charge": {"+1": {"nearest_atoms_Å": {"As": [2.44, 2.45, 2.45, 2.45]}, "guest_off_its_site_Å": 0.08, "largest_move_of_a_host_atom_Å": 0.24, "the_cell's_moment_μB": 2, "moment_on_the_guest_μB": 2.69, "highest_filled_orbital": {"eV": -0.18, "percent_on_the_guest": 3}, "lowest_empty_orbital": {"eV": 0.12, "percent_on_the_guest": 52}}, "0": {"nearest_atoms_Å": {"As": [2.46, 2.47, 2.48, 2.48]}, "guest_off_its_site_Å": 0.02, "largest_move_of_a_host_atom_Å": 0.18, "the_cell's_moment_μB": 3, "moment_on_the_guest_μB": 2.98, "highest_filled_orbital": {"eV": -0.1, "percent_on_the_guest": 47}, "lowest_empty_orbital": {"eV": 0.51, "percent_on_the_guest": 55}}}}, "HSE06": {"moments_and_shares": "Hirshfeld's and Voronoi's, in our DFT code", "nearest_atoms_of_the_replaced_atom_Å": {"As": [2.63, 2.63, 2.64, 2.64]}, "by_charge": {"+1": {"nearest_atoms_Å": {"As": [2.47, 2.47, 2.48, 2.48]}, "guest_off_its_site_Å": 0.09, "largest_move_of_a_host_atom_Å": 0.22, "the_cell's_moment_μB": 2, "moment_on_the_guest_μB": 3.21, "highest_filled_orbital": {"eV": -0.24, "percent_on_the_guest": 2}, "lowest_empty_orbital": {"eV": 0.43, "percent_on_the_guest": 39}}, "0": {"nearest_atoms_Å": {"As": [2.49, 2.5, 2.51, 2.51]}, "guest_off_its_site_Å": 0.03, "largest_move_of_a_host_atom_Å": 0.15, "the_cell's_moment_μB": 3, "moment_on_the_guest_μB": 3.43, "highest_filled_orbital": {"eV": -0.2, "percent_on_the_guest": 2}, "lowest_empty_orbital": {"eV": 0.91, "percent_on_the_guest": 44}}}}, "DD-RSH-CAM": {"moments_and_shares": "Hirshfeld's and Voronoi's, in our DFT code", "nearest_atoms_of_the_replaced_atom_Å": {"As": [2.63, 2.63, 2.64, 2.64]}, "by_charge": {"0": {"nearest_atoms_Å": {"As": [2.52, 2.54, 2.56, 2.56]}, "guest_off_its_site_Å": 0.03, "largest_move_of_a_host_atom_Å": 0.13, "the_cell's_moment_μB": 3, "moment_on_the_guest_μB": 3.65, "highest_filled_orbital": {"eV": -0.17, "percent_on_the_guest": 1}, "lowest_empty_orbital": {"eV": 0.6}}, "-1": {"nearest_atoms_Å": {"As": [2.53, 2.53, 2.56, 2.56]}, "guest_off_its_site_Å": 0.05, "largest_move_of_a_host_atom_Å": 0.11, "the_cell's_moment_μB": 4, "moment_on_the_guest_μB": 3.78, "highest_filled_orbital": {"eV": -0.15, "percent_on_the_guest": 2}, "lowest_empty_orbital": {"eV": 2.07, "percent_on_the_guest": 1}}}}}, "structure": {"host": {"relaxed_in": "r²SCAN+rVV10", "relaxed_by": "our DFT code", "cell": {"a": 6.082}, "sites": [["In", "4a", 0, 0, 0], ["As", "4c", 0.25, 0.25, 0.25]], "starting_structure": "a measured one from the Crystallography Open Database"}, "defect_in_r²SCAN+rVV10": {"supercell_vectors_Å": [[9.123, 0.0, -9.123], [0.0, 9.123, -9.123], [9.123, 9.123, 0.0]], "the_16_nearest_atoms_from_the_guest_by_charge_Å": {"+1": [["As", 1.38, 1.48, 1.37], ["As", -1.38, 1.49, -1.37], ["As", 1.46, -1.34, -1.44], ["As", -1.45, -1.34, 1.45], ["In", 0.0, -2.94, -3.03], ["In", -3.04, -2.94, 0.0], ["In", 0.01, -2.94, 3.05], ["In", 3.05, -2.94, 0.02], ["In", -3.01, 0.1, -3.01], ["In", 3.02, 0.1, 3.02], ["In", 3.05, 0.12, -3.04], ["In", -3.04, 0.12, 3.05], ["In", 0.03, 3.1, -3.01], ["In", -0.02, 3.1, 3.02], ["In", 3.02, 3.1, -0.02], ["In", -3.02, 3.11, 0.04]], "0": [["As", -1.46, 1.34, -1.46], ["As", 1.46, 1.35, 1.47], ["As", 1.42, -1.44, -1.43], ["As", -1.43, -1.44, 1.43], ["In", -3.02, 2.97, -0.01], ["In", -0.02, 2.97, -3.02], ["In", 3.02, 2.97, 0.03], ["In", 0.03, 2.97, 3.03], ["In", 3.02, -3.02, 0.01], ["In", 0.0, -3.02, 3.03], ["In", 3.02, 0.0, -3.02], ["In", -3.02, -3.02, 0.01], ["In", 0.01, -3.03, -3.03], ["In", -3.02, 0.0, 3.03], ["In", -3.06, -0.01, -3.06], ["In", 3.05, 0.0, 3.06]]}}}, "notes": {"on all the methods": ["Charges from +3 to −3 were calculated, in a supercell of 54 atoms whose images lie 12.9 Å apart. There, at one mean-value k-point, away from Γ, VASP relaxed 48 defect structures with PBEsol, and then, with r²SCAN+rVV10, the best at each charge that the defect held. A relaxation stops, often at its first step in the second functional, once it is predicted to gain under 4 meV more in the first or 8 meV in the second (16 after its first step), and that gain is counted. One that runs out of steps may have up to 50 meV left. The size correction (after Kumagai and Oba) uses a static permittivity of 14.7, from our DFT code's perturbation theory with HSE06. Of the structures in PBEsol, 12 began from random distortions, at charges of +1, 0 and −1. Where PBEsol left other forms near the best there, the lowest few were relaxed in r²SCAN+rVV10 too. That stage found no clearly lower state that is counted.", "Only the nearest neighbours are listed, so longer bonds may be left out.", "Every value leaves out spin–orbit coupling, which in r²SCAN+rVV10 narrows the host's gap by 0.11 eV (80%).", "The host was relaxed with its symmetry kept. On a coarser k-mesh that both codes took, VASP's gap with the supercell's PAW files differs from our DFT code's in HSE06 by −0.006 eV (−1.5%), and in DD-RSH-CAM by −0.042 eV (−7.8%). The conduction-band bottom is set by our DFT code's gap, so depths below it from VASP's cells would change by as much against VASP's own.", "DD-RSH-CAM's share of exact exchange comes from the electronic permittivity in HSE06, since r²SCAN nearly closes the gap, and wasn't made self-consistent. Fitted to the screening in the random-phase approximation on r²SCAN's bands, its inverse range is 1.17 Å⁻¹.", "Spin–orbit coupling closes the host's gap in r²SCAN, or nearly does, and may invert its bands, so that gap's change may understate how far the edges move.", "The search can still miss a lower structure. In 91 settled defects of a random sample, twelve further random starting structures at each charge that they held lowered the least energy at some Fermi level by over 0.1 eV in 11, in r²SCAN's first supercell. The median of those falls was 0.4 eV (17% of the gap), and the largest 1.9 eV. Counting unstable charges too, 27 of 424 states fell by over 0.1 eV. This record's values include no such further random structures.", "To scale any error here, 0.1 eV is 23% of this crystal's gap in HSE06. The tests and other runs of ours that the methods' notes cite mostly used earlier builds of the programs."], "on r²SCAN+rVV10": ["Aligned by the mean electrostatic potential, HSE06's valence-band top lies 0.16 eV below r²SCAN+rVV10's, and its conduction-band bottom 0.14 eV above r²SCAN+rVV10's, whose gap is 0.13 eV with the supercell's settings. Unless it is said below, a deep level stays put while those edges move, so its depth changes by that edge's shift.", "With r²SCAN+rVV10, VASP also relaxed the states that are stable or nearly so in a larger supercell, of 128 atoms whose images lie 17.2 Å apart, and corrected them likewise. That changed their energies by −0.03 eV at +1, +0.16 eV at 0 and +0.15 eV at −1. In that cell they and the perfect crystal were last relaxed with four k-points in place of one, which by itself changed their energies by up to 0.10 eV. The results include those changes, while the structures and the relaxation that follows a capture are the first cell's. Any other charge takes the change of the nearest one that was repeated. Counting from the valence-band top, the first cell alone gave (+1/0) at 0.05 eV. A still larger cell might move (+1/0) and the formation energy by up to as much again, either way.", "No negative state was found to be stable in the gap (though the crossing (0/−1) lies only 0.27 eV inside the conduction band).", "At a charge of +1, with two unpaired electrons and 79% of the atoms' spin on one Cr, it has 4 As at 2.45 Å, where In had 4 As at 2.63 Å. At a charge of 0, with three unpaired electrons and 85% of the atoms' spin on one Cr, it has 4 As at 2.47 Å, where In had 4 As at 2.63 Å.", "At a charge of 0 the defect can capture a hole from the valence-band top, which frees 0.24 eV. The atoms then move, by 2.7 amu^½ Å in mass-weighted distance, and give 0.12 eV to phonons, so the emission peaks at 0.12 eV. Of that relaxation, 0.02 eV is the correction for the cell's size, mostly for the ions' polarisation beyond it. The motion and its forces are only those within the cell. The two states' parabolas cross 0.03 eV up, which is the classical barrier to capture without light. Any error in HSE06's gap passes into these energies. With the atoms held, the captured hole's level lies near its band as the supercell's own run has that, which needn't be at the edge from which these energies count. So it may be mixed with that band's states, which would weaken the forces, and the phonons' energy, the Huang–Rhys factor and any emission's width aren't settled. This isn't the light of a transition within Cr's own d or f shells, which wasn't calculated. By these energies so much of what the capture frees goes to phonons that it would hardly give light, so its peak is only for information. In our tests of an earlier version of this method in GaN, emission peaks were 0.15 to 0.9 eV too low, or 4 to 26% of its gap.", "Where Cr has a partly filled d or f shell, its levels are less sure, since r²SCAN misplaces such a shell.", "With the Fermi level at the valence-band top, the formation energy is 3.63 eV at a charge of −2. By these runs that charge is never stable, and in a larger cell the defect may not keep it.", "No formation energy is given at a charge of +3 or −3, where the spin that lay lowest in PBEsol had some of its charge in a band, so that the one that was kept may be an excited state.", "The chemical potentials rest on energies at 0 K in r²SCAN+rVV10, by our DFT code, of the elements, the host and any competing phases, each relaxed within its symmetry and searched for lower magnetic states in small cells. Those phases were picked from lists of known and predicted crystals by earlier calculations and learned potentials' estimates, so one may have been missed. Unmeasured cells that seem to be only the host with a little of the guest weren't counted.", "The formation energy depends only on the difference between the two chemical potentials, and other pairs may give the same."], "on HSE06": ["Our DFT code then relaxed the perfect cell and eight of the defect's structures in HSE06, on the same lattice but without dispersion forces. The perfect cell's atoms hardly moved. The valence-band top is the perfect cell's highest level, moved by HSE06's step from its k-point to the true top, and the gap of 0.4 eV is HSE06's by our DFT code.", "At each structure's end our DFT code searched for a lower electronic state, with the net spin free. The atoms were held in that search, so it can miss a state that is lower only once they have moved. At a charge of +3 it found a state 1.01 eV lower, with a net moment of 2.0 μB, which isn't counted, since a carrier is in a band or a wide orbital there, which gains too much by exchange with itself in so small a cell. At a charge of −3 it found a state 1.49 eV lower, with a net moment of 4.0 μB, which isn't counted, since a carrier is in a band or a wide orbital there, which gains too much by exchange with itself in so small a cell.", "With r²SCAN+rVV10, VASP also relaxed the states that are stable or nearly so in a larger supercell, of 128 atoms whose images lie 17.2 Å apart, and corrected them likewise. That changed their energies by −0.03 eV at +1, +0.16 eV at 0 and +0.15 eV at −1. In that cell they and the perfect crystal were last relaxed with four k-points in place of one, which by itself changed their energies by up to 0.10 eV. HSE06 wasn't run in that cell, and its energies at those charges are given the same changes. A still larger cell might move a level by up to as much again, either way. Any other charge takes the change of the nearest one that was repeated.", "As the Fermi level rises through the gap, the defect's charge goes from +1 to 0. (+1/0) lies 0.03 eV above the valence-band top and 0.40 eV below the conduction-band bottom. No negative state was found to be stable in the gap (though the crossing (0/−1) lies only 0.07 eV inside the conduction band).", "Counting from the valence-band top, the study from r²SCAN+rVV10's energies, in the same gap, has (+1/0) at 0.24 eV.", "At a charge of +1, with two unpaired electrons and 73% of the atoms' spin on one Cr, it has 4 As at 2.48 Å, where In had 4 As at 2.63 Å. At a charge of 0, with three unpaired electrons and 86% of the atoms' spin on one Cr, it has 4 As at 2.50 Å, where In had 4 As at 2.63 Å.", "The defect's own relaxation in HSE06 gained 0.05 eV at +3, 0.03 eV at +1, 0.03 eV at 0, 0.03 eV at −1, 0.02 eV at −2 and 0.04 eV at −3.", "Where Cr has a partly filled d or f shell, its levels are less sure, since its starting structures and spins come from semilocal functionals, and a hybrid too can misplace such a shell.", "The level (+1/0) lies so near the valence-band top that the charge +1 may not be stable."], "on DD-RSH-CAM": ["Our DFT code then relaxed the perfect cell and eight of the defect's structures in DD-RSH-CAM, on the same lattice but without dispersion forces. The perfect cell's atoms hardly moved. The valence-band top is the perfect cell's highest level, moved by DD-RSH-CAM's step from its k-point to the true top, and the gap of 0.5 eV is DD-RSH-CAM's by our DFT code. DD-RSH-CAM's share of exact exchange falls from 100% at short range to 8% at long range, which is the inverse of the crystal's electronic permittivity, and is half way between at 0.4 Å.", "At each structure's end our DFT code searched for a lower electronic state, with the net spin free. The atoms were held in that search, so it can miss a state that is lower only once they have moved. At a charge of −3 it found a state 2.74 eV lower, with a net moment of 4.0 μB, which isn't counted, since a carrier is in a band or a wide orbital there, which gains too much by exchange with itself in so small a cell.", "With r²SCAN+rVV10, VASP also relaxed the states that are stable or nearly so in a larger supercell, of 128 atoms whose images lie 17.2 Å apart, and corrected them likewise. That changed their energies by −0.03 eV at +1, +0.16 eV at 0 and +0.15 eV at −1. In that cell they and the perfect crystal were last relaxed with four k-points in place of one, which by itself changed their energies by up to 0.10 eV. DD-RSH-CAM wasn't run in that cell, and its energies at those charges are given the same changes. A still larger cell might move a level by up to as much again, either way. Any other charge takes the change of the nearest one that was repeated.", "As the Fermi level rises through the gap, the defect's charge goes from 0 to −1. (0/−1) lies 0.31 eV above the valence-band top and 0.22 eV below the conduction-band bottom. No positive state was found to be stable in the gap (though the crossing (+1/0) lies only 0.04 eV inside the valence band).", "Counting from the valence-band top, the study from r²SCAN+rVV10's energies, in HSE06's gap of 0.4 eV, has (+1/0) at 0.24 eV. That puts (+1/0) 0.19 eV below HSE06's conduction-band bottom.", "At a charge of 0, with three unpaired electrons and 84% of the atoms' spin on one Cr, it has 4 As at 2.52 to 2.56 Å, where In had 4 As at 2.63 Å. At a charge of −1, with four unpaired electrons and 94% of the atoms' spin on one Cr, it has 4 As at 2.53 to 2.56 Å, where In had 4 As at 2.63 Å.", "In DD-RSH-CAM some of the charge is in a band at a charge of +3, so that state is left out.", "The defect's own relaxation in DD-RSH-CAM gained 0.14 eV at +1, 0.09 eV at 0, 0.08 eV at −1, 0.03 eV at −2 and 0.28 eV at −3.", "At a charge of −1 the defect can capture a hole from the valence-band top, which frees 0.31 eV. The atoms then move, by 2.8 amu^½ Å in mass-weighted distance, and give 0.12 eV to phonons, so the emission peaks at 0.19 eV. Of that relaxation, 0.02 eV is the correction for the cell's size, mostly for the ions' polarisation beyond it. The motion and its forces are only those within the cell. By the forces that set off that motion, the phonons' mean energy is 18 meV, and so the Huang–Rhys factor is 6.7. That makes the band 0.11 eV wide at half its height in the cold, and 0.19 eV at 300 K. The two states' parabolas cross 0.08 eV up, which is the classical barrier to capture without light. Any error in DD-RSH-CAM's gap passes into these energies. Stiff modes rule the phonons' mean energy, so the Huang–Rhys factor is a lower bound. This isn't the light of a transition within Cr's own d or f shells, which wasn't calculated. This hybrid's light, as it's calculated here, wasn't checked against measurement.", "Where Cr has a partly filled d or f shell, its levels are less sure, since its starting structures and spins come from semilocal functionals, and a hybrid too can misplace such a shell."]}, "run_times": ["HSE06 single point, with a search for lower states, in our DFT code (54 atoms): 14 s on one H200.", "HSE06 relaxation, with a search for lower states, in our DFT code (54 atoms): 10 s on one H200.", "HSE06 band edges of the host in our DFT code (2 atoms): 5 s on 16 vCPUs (AMD EPYC).", "HSE06 relaxation, with a search for lower states, in our DFT code, 8 runs (54 atoms): 793 to 2,616 s each on 8 vCPUs (AMD EPYC, Intel Xeon).", "DD-RSH-CAM single point, with a search for lower states, in our DFT code (54 atoms): 20 s on one H200.", "DD-RSH-CAM relaxation, with a search for lower states, in our DFT code (54 atoms): 11 s on one H200.", "DD-RSH-CAM band edges of the host in our DFT code (2 atoms): 7 s on 16 vCPUs (AMD EPYC).", "DD-RSH-CAM relaxation, with a search for lower states, in our DFT code, 9 runs (54 atoms): 1,990 to 5,908 s each on 8 vCPUs (AMD EPYC, Intel Xeon).", "DD-RSH-CAM single point, with a search for lower states, in our DFT code (54 atoms): 1,988 s on 8 vCPUs (AMD EPYC).", "HSE06 single point of a reference in our DFT code, 2 runs (1 to 2 atoms): 20 to 29 s each on 8 vCPUs (AMD EPYC).", "r²SCAN+rVV10 single point, with a search for lower states, in our DFT code, 3 runs (54 atoms): 101 to 134 s each on 8 vCPUs (AMD EPYC, Intel Xeon).", "r²SCAN+rVV10 single point of a reference in our DFT code, 2 runs (1 to 2 atoms): 4 to 6 s each on 8 vCPUs (AMD EPYC)."]}